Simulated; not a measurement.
{"formula": "SrCd2Sb2", "space_group": "P-3m1", "property": "effective masses", "method": {"name": "r²SCAN+rVV10 without spin–orbit coupling or phonons, as the bare bands' conductivity masses, averaged over each edge's carriers at 300 K", "program": "The DFT code and BoltzTraP2 26.3.1", "known_error": "In our tests against HSE06 with spin–orbit coupling, r²SCAN's mean masses were 8% off for the electrons of 12 semiconductors and 13% off for the holes of nine, which were mostly too light."}, "notes": ["A carrier's mass is the harmonic mean over directions.", "The distance to the next band is the least at one k-point, among the states within 0.1 eV of the edge.", "Spin–orbit coupling on its heavy atoms can change the masses markedly.", "Spin–orbit coupling splits a degenerate valence top, and can make the holes' density-of-states mass lighter.", "Coordinates of k are in the reciprocal axes of the conventional cell.", "The remaining notes are on the crystal's structure and ground state.", "The ground state's two gaps alone don't show whether spin–orbit coupling has inverted the bands.", "With spin–orbit coupling a gap in r²SCAN+rVV10 is usually too narrow, unless the bands are inverted, so it needn't be nearer the real one than the gap without."], "caution": "The crystal's structure or ground state is in some doubt; see the notes after the results.", "structure": {"cell": {"a": 4.723, "c": 7.816}, "sites": [["Sr", "1a", 0, 0, 0], ["Cd", "2d", "1/3", "2/3", 0.3691], ["Sb", "2d", "1/3", "2/3", 0.7496]], "relaxed_in": "r²SCAN+rVV10", "starting_structure": "a measured one from the Crystallography Open Database"}, "values": {"electron_mass_mₑ": 0.14, "electron_masses_by_direction_mₑ": {"in the ab plane": 0.095, "along c": 2.3}, "electron_density_of_states_mass_mₑ": 0.36, "effective_density_of_conduction_states_at_300_K_per_cm3": 5.4e+18, "conduction_bottom_at": "near k = (0, 0, 0.18)", "distance_to_the_next_conduction_band_eV": 0.67, "hole_mass_mₑ": 0.29, "hole_masses_by_direction_mₑ": {"in the ab plane": 0.24, "along c": 0.49}, "hole_density_of_states_mass_mₑ": 0.55, "effective_density_of_valence_states_at_300_K_per_cm3": 1e+19, "valence_top_at": "Γ", "distance_to_the_next_valence_band_eV": 0.0}, "ground_state": {"method": "r²SCAN+rVV10", "program": "dft", "energy_above_hull_meV_per_atom": 0, "magnetic_order": "none"}, "notes_on_the_results": {"notes": ["Two bands meet at the valence top.", "The remaining notes are on the crystal's structure and ground state.", "In r²SCAN+rVV10, a gap as narrow as this crystal's is often half the real one, or less."]}, "run_times": {"this_property": ["r²SCAN+rVV10 single point with band energies, 3 runs (5 atoms, 196 k-points): from 7 s (bands at 2 k-points) to 12 s (bands at 146 k-points) on 4 vCPUs (AMD EPYC), summing to 31 s.", "r²SCAN+rVV10 single point with band energies, 4 runs (5 atoms, 196 k-points): from 7 s (bands at 243 k-points) to 9 s (bands at 320 k-points) on 16 vCPUs (AMD EPYC), summing to 32 s.", "BoltzTraP2, band interpolation and Boltzmann transport (5 atoms, 4 bands, 662 irreducible k-points): 28 s on 4 vCPUs (Intel Xeon).", "Together these used 12 vCPU-minutes."]}}